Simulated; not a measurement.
{"formula": "La5Sb3Br", "space_group": "P6_3/mcm", "property": "Bader charges", "method": {"name": "r²SCAN+rVV10, with Bader's analysis of the density", "program": "our DFT code", "known_error": "In our tests on over 100 crystals, our DFT code's and VASP's mean charges of an element differed by 0.01 e in the median, and by about 0.3 e at most, in perchlorates, where our DFT code's match a calculation with all the electrons."}, "notes": ["Sites are numbered by element in the order of the structure's list, and are given only where an element's atoms differ by 0.05 e or more.", "A Bader charge is not an oxidation state: in a salt it's usually smaller, and in an alloy it also counts how the atoms share the space.", "Our own script averages the atoms' charges, and gives any maximum of the density on a bond between two like atoms of a non-metal or metalloid to those atoms.", "Electrons between the atoms, as in an electride, count as an atom's unless the density has a maximum there.", "The values leave out spin–orbit coupling."], "values": {"mean_charges_e": {"La": 1.2, "Sb": -1.73, "Br": -0.83}, "charges_of_unlike_sites_e": {"La1": 0.98, "La2": 1.35}, "mean_basin_volumes_Å3": {"La": 25.3, "Sb": 39.4, "Br": 26.9}}, "structure": {"cell": {"a": 9.639, "c": 6.756}, "sites": [["La", "4d", "1/3", "2/3", 0], ["La", "6g", 0.2756, 0, 0.25], ["Sb", "6g", 0.6181, 0, 0.25], ["Br", "2b", 0, 0, 0]], "relaxed_in": "r²SCAN+rVV10", "starting_structure": "a calculated one from the Materials Project"}, "ground_state": {"method": "r²SCAN+rVV10", "program": "our DFT code", "energy_above_hull_meV_per_atom": 0, "magnetic_order": "none"}, "run_times": {"this_property": ["Our DFT code, r²SCAN+rVV10 single point with Bader charges (18 atoms, 200 k-points, spin-polarised): 77 s on 16 vCPUs (AMD EPYC)."]}}